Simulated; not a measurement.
{"material": "A free film of wurtzite (P6₃mc) ZnO with (11-20) faces, 10 layers of cations thick, at its crystal's own lattice, with 4 × (H2O taken up) on each face of the cell", "series": ["A free film of wurtzite (P6₃mc) ZnO with (11-20) faces, 10 layers of cations thick, at its crystal's own lattice, with both faces ended alike. What changes is the ending.", "A free film of wurtzite (P6₃mc) ZnO with (11-20) faces, 10 layers of cations thick, at its crystal's own lattice, with n × (H2O taken up) on each face of the cell. What changes is the number n.", "A free film of a compound in the phase wurtzite (P6₃mc) with (11-20) faces, 10 layers of cations thick, at its crystal's own lattice, with 4 × (H2O taken up) on each face of the cell. What changes is the compound."], "method": "Plane-wave PAW DFT in VASP 6.6.1, with static nuclei and a 600 eV cutoff, on a neutral periodic film of Zn20O28H16 with 14 Å of vacuum and a dipole correction. It was cut from the crystal's r²SCAN+rVV10 structure (indexed on a cell of 3.231, 3.231 and 5.200 Å at 90.0°, 90.0° and 120.0°), with a face of 5.200 × 5.596 Å at 90.0°. Energies are on a 2×3 k-mesh that is shifted off Γ. Levels are on a 4×4 one with Γ, which can miss a band's edge, and so are HSE06's energies, as differences from r²SCAN+rVV10's. One-shot HSE06 is HSE06's energy and levels on r²SCAN+rVV10's orbitals, without self-consistency. There is no vibrational energy, substrate or electrode. The learned potential PET-MAD, with an electrostatic term of ours, relaxed 1027 arrangements of a face on 2 cuts of the crystal, with the inside held, and then 64 whole films. With its steps, r²SCAN+rVV10 relaxed 5 structures, and this is the lowest that keeps the phase. The others ended +0.09, +0.19, +0.21 and +0.21 eV from it. No larger cell was searched, and no other phase unless the film fell into it. Every atom was free, with no symmetry. The other functionals' values are single points on that structure and on its crystal's. By our own marks, a film keeps its phase if at most a twentieth of its middle layers' bonds break, as few are new, and as vectors they lie within 0.28 Å of the crystal's on average. A bond that moves by over 1.2 Å counts as broken.", "known_errors": ["r²SCAN+rVV10's adsorption energies of water, with no vibrations, against 10 heats measured on oxides' powders: 39% off on average (our mark is 25%), and 10 are too large in size; the changes between them are 59% off (mark 50%), and 26 of 33 go the right way. This missed our marks.", "r²SCAN+rVV10's adsorption energies of water and ammonia, with no vibrations, against 6 from thermal desorption off single faces of TiO2 and MgO: 24% off on average (our mark is 25%), and 5 are too large in size; the changes between them are 40% off (mark 50%), and 6 of 6 go the right way. This met our marks.", "r²SCAN+rVV10's surface energies with water, against 7 measured on powders: 62% off on average (our mark is 25%), and 0 are too large in size; the changes between them are 92% off (mark 50%), and 13 of 17 go the right way. This missed our marks.", "The crystals' ionisation energies in HSE06, one-shot or self-consistent, against 9 from photoemission on oxides and GaN: 7% off on average (our mark is 10%), and 3 are too large in size; the changes between them are 71% off (mark 50%), and 24 of 27 go the right way. This missed our marks.", "A search with twice the effort, from another seed, found a lower form, by over 0.02 J/m², in 3 of 34 films with an ending or moved ions that keep their phase. The largest gain was 0.09 J/m², or 8% of their mean surface energy.", "The records give the forms so found, but a film with no such start may have missed as much.", "With hydrogen on the faces, the levels depend on which of several nearly tied arrangements is lowest. In 33 of our first 94 watered films with several forms, those within 0.1 eV of each other differed by over 0.5 eV in the vacuum's step, and by up to 1.9 eV, or 30% of an ionisation energy.", "In PBEsol, Quantum ESPRESSO's energies for each area differ from VASP's by 1.1% on average, in 82 of our bare films.", "On average over the 27 of our bare ZnO films that had both, one-shot HSE06 differs from self-consistent HSE06 by 0.4% in the energy for each area, +0.32 eV (+5.0%) in the ionisation energy and +0.09 eV (+3.4%) in the gap."], "doubts": ["It was cut through a plane of cations, which left at least one face grooved or stepped, with its outer plane only partly filled. Its layers here are equal groups of cations in order of their heights as cut, and one may span two planes.", "Some of these results are doubtful; see the notes after them."], "thickness_at_the_crystal's_density_nm": 1.62, "r²SCAN+rVV10_phase": "Of the 48 bonds that its middle has as cut, it has broken 0, and it has made 0 new. As vectors they lie 0.02 Å from the crystal's. The coordination there is 4.0. So it keeps its phase.", "energies": {"about": "The film's energy over that of its crystal and the gases, for the area of its two faces, so it's their mean. The cell takes up 8 H2O, as free molecules at 0 K.", "surface_energy_J_per_m2": {"r²SCAN+rVV10": -0.995, "r²SCAN": -0.932, "PBEsol": -0.964, "LDA": -1.495, "one-shot HSE06": -0.766}, "the_compound's_usual_phase": "wurtzite (P6₃mc)", "the_film's_energy_over_that_phase's_crystal_and_the_gases_meV_per_cation": {"r²SCAN+rVV10": -180.7, "r²SCAN": -169.2, "PBEsol": -175.1, "LDA": -271.5, "one-shot HSE06": -139.1}, "coverage": "13.75 × (H2O taken up) per nm²", "energy_of_the_change_from_the_bare_film_eV": {"for": "each (H2O taken up)", "r²SCAN+rVV10": -1.065, "r²SCAN": -0.952, "PBEsol": -0.913, "LDA": -1.232, "one-shot HSE06": -0.82, "methods_agree_on_the_sign": "yes"}}, "r²SCAN+rVV10_stress": {"about": "The film's stress beyond its crystal's, as the mean of its two faces. It's positive where a face would shrink, and x is along the cell's first axis.", "surface_stress_N_per_m": {"xx": 0.06, "yy": 0.97, "xy": 0.0}}, "r²SCAN+rVV10_polarisation": {"cations'_mean_shift_against_the_anions_along_x_y_and_the_normal_A": {"in_the_crystal": [0.624, 0.0, 0.0], "in_the_film's_middle": [0.627, 0.0, 0.001]}, "about_that_shift": "The film's is the crystal's, plus the mean change in each middle cation's offset from the centre of the 5 anions that are its nearest in the unstrained crystal.", "that_shift_in_the_middle_along_the_crystal's_as_percent_of_it": 100}, "levels_eV": {"the_top's_vacuum_over_the_bottom's": {"r²SCAN+rVV10": -0.02, "r²SCAN": -0.02, "PBEsol": -0.02, "LDA": -0.02}, "about_the_edges": "Against the vacuum beside each face. The film's own edges are its last filled and first empty levels, wherever in the film they lie. The crystal's edges are those of the bulk, placed by the mean potential at the middle layers' cations, so they leave out surface states and confinement.", "the_film's_own_edges": {"r²SCAN+rVV10": {"top": {"ionisation_energy": 6.18, "electron_affinity": 4.55}, "bottom": {"ionisation_energy": 6.19, "electron_affinity": 4.57}, "gap": 1.62}, "one-shot HSE06": {"top": {"ionisation_energy": 7.24, "electron_affinity": 4.25}, "bottom": {"ionisation_energy": 7.26, "electron_affinity": 4.27}, "gap": 2.99}}, "the_crystal's_edges": {"r²SCAN+rVV10": {"top": {"ionisation_energy": 6.11, "electron_affinity": 4.93}, "bottom": {"ionisation_energy": 6.13, "electron_affinity": 4.95}, "gap": 1.19}, "one-shot HSE06": {"top": {"ionisation_energy": 7.17, "electron_affinity": 4.59}, "bottom": {"ionisation_energy": 7.19, "electron_affinity": 4.61}, "gap": 2.58}}, "change_in_the_crystal's_ionisation_energy_from_the_bare_film_as_the_faces'_mean": {"r²SCAN+rVV10": -0.13, "one-shot HSE06": -0.13, "methods_agree_on_the_sign": "yes"}}, "r²SCAN+rVV10_structure": {"about": "Coordinations are Hoppe's effective ones, with their weighted bond lengths. An anion's charge is Bader's, with its hydrogens'. A face's anions are those down to 1.2 Å under its outer layer of cations.", "space_group_within_0.05_A": "P1", "its_cut_leaves_two_like_faces": true, "the_crystal": {"coordination": 4.0, "bond_A": 1.969, "bader_charge_e": 1.27, "anions": ["2 O on 4 cations at 1.97 Å, -1.27 e"]}, "layers_of_cations_from_the_top": {"coordination": [4.0, 4.0, 4.0, 4.0, 4.0, 4.0, 4.0, 4.0, 4.0, 4.0], "bond_A": [1.96, 1.965, 1.971, 1.969, 1.969, 1.969, 1.968, 1.97, 1.965, 1.96], "bader_charge_e": [1.3, 1.28, 1.27, 1.27, 1.27, 1.27, 1.27, 1.27, 1.28, 1.3]}, "each_face's_anions_and_any_foreign_ones_inside": {"top": ["1 O on 4 cations at 1.96 Å, -1.27 e", "1 OH on 1 cation at 1.92 Å, -0.67 e", "2 OH on 2 cations at 1.94 Å, -0.65 e", "1 OH on 3 cations at 2.03 Å, -0.63 e", "2 OH2 on 0 cations, -0.02 e"], "bottom": ["1 O on 4 cations at 1.96 Å, -1.27 e", "1 OH on 1 cation at 1.91 Å, -0.67 e", "2 OH on 2 cations at 1.94 Å, -0.65 e", "1 OH on 3 cations at 2.03 Å, -0.63 e", "2 OH2 on 0 cations, -0.02 e"]}, "cell_A": [[5.2, 0.0, 0.0], [0.0, 5.596, 0.0], [0.0, 0.0, 36.0]], "fractional_positions": {"H": "0.4006 0.3214 0.8052; 0.6726 0.3177 0.7878; 0.4205 0.7434 0.7810; 0.0221 0.0564 0.7760; 0.5490 0.9786 0.7694; 0.8547 0.7637 0.7429; 0.4349 0.3965 0.7423; 0.4347 0.7460 0.7003; 0.9400 0.2539 0.2997; 0.9402 0.6035 0.2577; 0.3601 0.2366 0.2571; 0.0543 0.0212 0.2306; 0.5271 0.9435 0.2239; 0.9257 0.2563 0.2190; 0.1777 0.6820 0.2122; 0.9057 0.6783 0.1948", "O": "0.5220 0.4238 0.7928; 0.3805 0.9021 0.7716; 0.8682 0.1293 0.7658; 0.8464 0.6596 0.7214; 0.3507 0.3795 0.7182; 0.8821 0.1706 0.6790; 0.3796 0.8405 0.6788; 0.8876 0.6695 0.6347; 0.3866 0.3304 0.6344; 0.3890 0.8322 0.5899; 0.8895 0.1685 0.5895; 0.8913 0.6677 0.5449; 0.3916 0.3327 0.5448; 0.3930 0.8328 0.5000; 0.8931 0.1672 0.4999; 0.8939 0.6671 0.4551; 0.3937 0.3323 0.4550; 0.3939 0.8318 0.4104; 0.8935 0.1676 0.4100; 0.8923 0.6695 0.3655; 0.3930 0.3309 0.3653; 0.8849 0.1594 0.3212; 0.3879 0.8297 0.3209; 0.8561 0.6207 0.2817; 0.3517 0.3407 0.2786; 0.3733 0.8706 0.2341; 0.8857 0.0976 0.2284; 0.0271 0.5759 0.2072", "Zn": "0.9834 0.3339 0.7266; 0.5083 0.1822 0.6813; 0.9897 0.8375 0.6806; 0.0071 0.3350 0.6348; 0.5095 0.6603 0.6339; 0.0087 0.8354 0.5898; 0.5100 0.1655 0.5898; 0.5115 0.6659 0.5449; 0.0118 0.3344 0.5448; 0.0133 0.8339 0.5000; 0.5134 0.1660 0.5000; 0.5142 0.6657 0.4552; 0.0141 0.3339 0.4551; 0.0145 0.8343 0.4102; 0.5135 0.1649 0.4101; 0.0151 0.3397 0.3660; 0.5132 0.6652 0.3652; 0.4950 0.1628 0.3194; 0.0144 0.8179 0.3186; 0.4889 0.6663 0.2734"}}, "notes_on_the_results": {"doubts": ["It lies on another cut of the crystal than the one that breaks the fewest bonds, on which it ended higher or left its phase. Like films may lie on either cut, and a difference between them can be mainly due to that.", "The bare film that its change counts from lies on another cut of the crystal, so that change includes rearranging the film from one cut to the other.", "Some of its molecules are on no cation, and can turn at little cost, so its levels and the vacuum's step are those of just one of many nearly tied arrangements."]}, "run_times": ["a crystal's r²SCAN+rVV10 relaxation in VASP, with steps from PET-MAD (4 atoms): 283 s on 8 vCPUs (AMD EPYC).", "a search of the faces with the learned potential PET-MAD, 6 runs (40 to 64 atoms): 157 to 595 s each on 16 vCPUs (AMD EPYC, Intel Xeon).", "a film's r²SCAN+rVV10 relaxation in VASP, with steps from PET-MAD (40 atoms): 1,732 s on 16 vCPUs (AMD EPYC).", "a film's r²SCAN+rVV10 relaxation in VASP, with steps from PET-MAD, 7 runs (64 atoms): 997 to 2,202 s each on 32 vCPUs (AMD EPYC, Intel Xeon).", "relaxations with the learned potential PET-MAD, 2 runs (64 atoms): 25 to 29 s each on 8 vCPUs (Intel Xeon).", "a film's single points in VASP, in r²SCAN+rVV10, r²SCAN, PBEsol and the LDA, with Bader's charges by critic2 (64 atoms): 1,528 s on 32 vCPUs (AMD EPYC).", "a film's one-shot HSE06 single point in VASP, after one in r²SCAN+rVV10 (64 atoms): 1,837 s on 32 vCPUs (Intel Xeon).", "a crystal's single points in VASP, in r²SCAN+rVV10, r²SCAN, PBEsol and the LDA, with Bader's charges by critic2, 2 runs (4 atoms): 226 to 258 s each on 8 vCPUs (AMD EPYC, Intel Xeon).", "a crystal's one-shot HSE06 single point in VASP, after one in r²SCAN+rVV10, 2 runs (4 atoms): 329 to 370 s each on 8 vCPUs (AMD EPYC, Intel Xeon).", "a film's single points in VASP, in r²SCAN+rVV10, r²SCAN, PBEsol and the LDA, with Bader's charges by critic2 (40 atoms): 843 s on 16 vCPUs (Intel Xeon).", "a film's one-shot HSE06 single point in VASP, after one in r²SCAN+rVV10 (40 atoms): 1,879 s on 16 vCPUs (AMD EPYC).", "a molecule's r²SCAN+rVV10 relaxation in VASP, and its single points in the other functionals (3 atoms): 457 s on 16 vCPUs (AMD EPYC)."]}